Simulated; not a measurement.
{"formula": "Y6Ge2BiTe3", "space_group": "C2/m", "property": "electric field gradients and quadrupole couplings", "method": {"name": "r²SCAN+rVV10", "program": "dft", "known_error": "In our tests on 74 crystals, 83 quadrupole couplings of various elements lay typically 10% from the measured ones, and within 25% four times in five, though small ones can be far off."}, "notes": ["The gradients are for atoms at rest. Vzz is the tensor's principal value of largest size. A coupling is the size of eQVzz/h, for the isotope's tabulated quadrupole moment Q (Stone, IAEA, INDC(NDS)-0833, 2021, and for Bi arXiv:2503.19488). A site's number counts its element's sites in the structure's order. The gradients are calculated with harder PAW data than usual, which can change the gradients at elements other than Bi by about a tenth.", "Spin–orbit coupling is left out, which can move the gradients at and beside Bi and Te. In our tests it moved some heavy elements' by next to nothing, and Bi's in Bi₂Se₃ by over half."], "caution": "Some of these results are doubtful; see the notes after them.", "structure": {"cell": {"a": 18.842, "b": 4.284, "c": 8.674, "beta": 103.64}, "sites": [["Y", "4i", 0.1692, 0, 0.1112], ["Y", "4i", 0.1745, 0, 0.5676], ["Y", "4i", 0.4879, 0, 0.7454], ["Ge", "4i", 0.3319, 0, 0.6642], ["Bi", "2a", 0, 0, 0], ["Te", "2c", 0, 0, 0.5], ["Te", "4i", 0.3373, 0, 0.166]], "relaxed_in": "r²SCAN+rVV10", "starting_structure": "a calculated one from the Alexandria database"}, "values": {"sites": {"Y1": {"Vzz_1e21_V_per_m2": 1.16, "asymmetry": 0.82}, "Y2": {"Vzz_1e21_V_per_m2": 1.05, "asymmetry": 0.31}, "Y3": {"Vzz_1e21_V_per_m2": -1.18, "asymmetry": 0.15}, "Ge": {"Vzz_1e21_V_per_m2": 1.1, "asymmetry": 0.59, "isotope": "73Ge", "quadrupole_coupling_size_MHz": 5.2, "highest_NQR_line_MHz": 0.842}, "Bi": {"Vzz_1e21_V_per_m2": 4.51, "asymmetry": 0.66, "Vzz_axis": "at 65° to its shortest bond (to Y)", "isotope": "209Bi", "quadrupole_coupling_size_MHz": 46.0, "highest_NQR_line_MHz": 7.4}, "Te1": {"Vzz_1e21_V_per_m2": -1.86, "asymmetry": 0.89}, "Te2": {"Vzz_1e21_V_per_m2": 1.28, "asymmetry": 0.68}}}, "ground_state": {"method": "r²SCAN+rVV10", "program": "dft", "energy_above_hull_meV_per_atom": 2, "magnetic_order": "none"}, "notes_on_the_results": {"notes": ["By Löwdin's projections, Bi's p orbital along the axis of Vzz holds 1.34 electrons, and the two across it 1.32 each on average. These counts move charge from anions to cations, so they compare only between sites with like neighbours, and to about 0.03 electron. In our tests an imbalance of under 0.2 electron followed the gradient poorly.", "At Y1, Y2, Y3, Ge, Te1 and Te2, a coarser mesh of k-points may change the gradient by up to a quarter, or by 0.04 × 10²¹ V/m² where it is small.", "Where the asymmetry is near 1, Vzz's sign and axis say little."]}, "run_times": {"this_property": ["r²SCAN+rVV10 single point with electric field gradients, 2 runs (12 atoms, 800 eV cutoff): 44 s (288 k-points) and 96 s (600 k-points) on 16 vCPUs (AMD EPYC).", "r²SCAN+rVV10 single point (12 atoms, 288 k-points): 27 s on 16 vCPUs (AMD EPYC).", "Together these used 45 vCPU-minutes."]}}